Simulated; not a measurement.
{"formula": "K2Cu2PaTe4", "space_group": "C2/m", "property": "band gap", "method": {"name": "HSE06, without phonons or spin–orbit coupling", "program": "dft", "known_error": "We have no test on such magnets, and in our tests on four magnetic dioxides of actinides HSE06 missed the measured gap by 0.3 eV on average."}, "notes": ["Whether the gap is direct is judged in the zone of the magnetic cell, which is twice as large as the crystal's primitive cell and folds its bands.", "Spin–orbit coupling, which is left out, splits a partly filled f shell, and may change this gap markedly.", "The remaining notes are on the crystal's structure and ground state.", "Few compounds of Pa have been made, so a missing competing phase is likelier than usual.", "A partly filled 5f shell has several states in r²SCAN, and a calculation can end in one that is up to 0.1 eV per atom above the lowest, with another gap and another ranking of the magnetic orders.", "r²SCAN+rVV10 can choose the wrong magnetic order, or give one to a crystal that really has none."], "caution": "The crystal's structure or ground state is in some doubt; see the notes after the results.", "structure": {"cell": {"a": 15.817, "b": 4.349, "c": 8.34, "beta": 109.79}, "sites": [["K", "4i", 0.1363, 0, 0.5616], ["Cu", "4i", 0.318, 0, 0.0071], ["Pa", "2a", 0, 0, 0], ["Te", "4i", 0.204, 0, 0.1845], ["Te", "4i", 0.4779, 0, 0.2455]], "relaxed_in": "r²SCAN+rVV10", "starting_structure": "a calculated one from the Alexandria database"}, "values": {"band_gap_eV": 1.05, "gap_type": "direct", "least_direct_gap_eV": 1.05, "band_gap_with_spin_orbit_eV": null}, "ground_state": {"method": "r²SCAN+rVV10", "program": "dft", "energy_above_hull_meV_per_atom": 3, "band_gap_eV": 0.53, "band_gap_with_spin_orbit_eV": 0.37, "magnetic_order": "antiferromagnetic"}, "notes_on_the_results": {"notes": ["HSE06 with spin–orbit coupling isn't set up here for magnets. The change that the coupling makes in r²SCAN+rVV10 would leave a gap of 0.88 eV, but what it does to this partly filled shell there needn't hold in HSE06.", "The remaining notes are on the crystal's structure and ground state.", "The ground state's moments on protactinium are the spins alone, without the orbital moments that spin–orbit coupling brings. The real moments on protactinium, and their order, may be quite different, or they may vanish.", "In its magnetic order, a distortion shifts atoms by up to 0.02 Å, which is averaged out in the structure that is given.", "The ground state's band edges weren't searched for again with spin–orbit coupling, so its gap with that may be too wide."]}, "run_times": {"this_property": ["HSE06 single point with band energies, 2 runs (18 atoms, 18 k-points, bands at 6 k-points, spin-polarised): 12 to 20 min each on 32 vCPUs.", "PBEsol+U single point, 2 runs (18 atoms, 8 k-points, spin-polarised): 20 s to 4.9 min each on 4 vCPUs (AMD EPYC).", "PBEsol+U search for the lowest filling of the orbitals (18 atoms, 8 k-points, spin-polarised, light settings): 3.3 min on 4 vCPUs (AMD EPYC).", "Together these used 18 vCPU-hours."]}}